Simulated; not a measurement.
{"material": "amorphous AlSmO₃ on GaN", "family": "amorphous insulators on GaN and silicon carbide", "design": {"channel": "GaN", "host": "Al", "guest": "Sm", "share": 0.5, "nitrogen": 0}, "what": "band alignment of amorphous AlSmO₃ on GaN(0001)", "method": "The line-up is the mean of 10 stacks in r²SCAN, and the insulator's edges are the median of 6 vibrating cells in dielectric-dependent PBE0. All were quenched with the learned potential PET-MAD. The channel's edges are HSE06's, with spin–orbit coupling. The code is our DFT code, but for the channel's lattice and spin–orbit shift and the permittivity, which are VASP's. The interfaces are abrupt, with no interlayer. A stack has a gap if r²SCAN gives it over 0.3 eV at its one k-point. The others are averaged in, and the barriers are unsound if they are the majority. The optical permittivity is from r²SCAN in VASP.", "check_against_measurements": {"summary": "Barriers for holes were compared with 18 photoemission values from three groups, mostly of simple oxides on GaN. A change of insulator within one group's values was 0.63 eV off, against 1.03 eV for predicting no change, but among the metal oxides alone it was hardly better than predicting no change. Barriers for electrons failed the same check (1.6 eV off, no better than no change), and oxynitrides, the interface's own dipole and the other properties are unchecked.", "properties": {"barrier for holes": {"bar": "missed, with an error in a change of 0.63 eV, where 0.5 was allowed and predicting no change gives 1.03", "least_change_taken_as_resolved": "0.65 eV"}}, "failed": {"barrier for electrons": "an error in a change of 1.63 eV, against a bar of 0.50 and 1.60 for predicting no change"}}, "known_limit": "Against 12 measured cases on GaN and SiC, ten of this method's conduction edges were within about 0.8 eV, as often high as low. MgO's was about 3 eV too low, and that of an oxide of Al and Ti 1.5 eV too high. So a change in the barrier for electrons between insulators was no better than predicting none. Where our DFT code holds a lanthanide's 4f shell in the core, it uses pslibrary's PAW files with an added f projector. That projector was set by agreement with VASP, so a repeat in VASP isn't wholly independent.", "caveats": ["The learned potential treated Sm as Y. DFT has Sm with its 4f shell in the core, so the edges leave out any 4f levels.", "By our own rule, a cell is partly crystallised if its cations' strongest Bragg peak is over half a perfect crystal's. Glassy ones have 0.15 to 0.4 of it, and some lie between.", "The hybrid's gaps of these glasses can miss those of real films by about 2 eV either way. Silica's is 9.9 eV against a measured 8.9 (Afanas'ev and Stesmans, 2000), and MgO's barriers on GaN are 2.3 eV for holes and 0.1 for electrons, against a measured 1.2 and 2.8 (Supardan and colleagues, 2019)."], "against_photoemission": "This very pair wasn't compared. In the check's Al₂O₃ on GaN, the insulator's conduction edge over the channel's valence edge is 0.13 eV above the median of 3 series of measurements (whose values span 0.8 eV), and the barrier for holes is within 0.1 eV of the median of 2 series of measurements (whose values span 0.8 eV). In the check's Al₀.₆₄Ti₀.₃₆O₁.₆₈ on GaN, the insulator's conduction edge over the channel's valence edge is 1.55 eV above one group's measured value, and the barrier for holes is 0.66 eV above one group's measured value. This design may miss by another amount.", "percent_of_stacks_with_a_gap": 100.0, "channel_gap_ev": 3.154, "values": {"electron_barrier_ev": 1.905, "hole_barrier_ev": 1.169, "insulator_gap_ev": 6.228, "density_g_cm3": 5.323, "optical_permittivity": 3.332}, "standard_errors_of_sampling": {"electron_barrier_ev": 0.12, "hole_barrier_ev": 0.116, "insulator_gap_ev": 0.105, "density_g_cm3": 0.064, "optical_permittivity": 0.025}, "partly_crystallised_but_counted_with_the_rest": {"stacks": "0 of 10", "cells_of_the_glass": "0 of 6"}, "definitions": "The barrier for holes is the channel's valence edge less the insulator's, and that for electrons is the insulator's conduction edge less the channel's. By our own rule, the glass's valence edge passes over one filled level for every 20 anions, which in oxides usually puts it 0.2 to 0.7 eV under the highest, and with nitrogen can put it further. Its conduction edge passes over up to as many empty levels that are spread over fewer than ten atoms.", "run_times": ["r²SCAN and HSE06 on the channel's crystal in our DFT code (4 atoms): 11 s on 16 vCPUs (Intel Xeon).", "melt, quench and vibrations of the glass with PET-MAD, 6 runs (105 atoms): 2,243 to 2,611 s each on 4 vCPUs (AMD EPYC).", "r²SCAN relaxation of the glass in our DFT code, 6 runs (105 atoms): 200 to 678 s each on 16 vCPUs (AMD EPYC, Intel Xeon).", "levels of the glass in our DFT code, once with HSE06 and twice with dielectric-dependent PBE0, 6 runs (105 atoms): 163 to 250 s each on 16 vCPUs (AMD EPYC).", "melt and quench of the insulator on the channel with PET-MAD, 10 runs (292 atoms): 1,273 to 4,472 s each on 16 vCPUs (AMD EPYC).", "r²SCAN relaxation of the stack in our DFT code, 10 runs (382 atoms): 460 to 1,142 s each on 16 vCPUs (AMD EPYC, Intel Xeon)."]}